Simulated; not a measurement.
{"material": "GdB₆ on GaN(10-10)", "family": "contacts to nitride semiconductors", "design": {"semiconductor": "GaN", "face": "(10-10)", "contact": "GdB6"}, "name": "GdB₆ on GaN(10-10)", "semiconductor": "GaN", "semiconductor_face": "(10-10)", "contact": "GdB6", "contact_structure": "relaxed from COD 1009053", "contact_space_group": "Pm-3m", "spin": "none, so any magnetic order is left out", "terminating_element": null, "segregated_element": null, "method": "Periodic cells of alternating semiconductor and contact, each with two interfaces and its own orientation of the contact, which takes the strain. The learned potential PET-MAD chose each cell's endings and arrangement. Our DFT code then relaxed all but the semiconductor's middle in r²SCAN (PAW, 480 eV). A barrier joins r²SCAN's Fermi level to the bulk's HSE06 band edges through the electrostatic potential in that middle, with spin–orbit coupling in the valence edge. It and the interface energy are means of the cell's two interfaces. The interface energy is against the bulk semiconductor and the strained contact, whose strain energy is the learned potential's, at the chemical potentials given, which are in the middle of any range that is left free, and against the pure element for any added atoms. That with no reservoir has each cell at the potentials that favour it least, of those that the two crystals allow. A relaxation has settled once its forces are under 0.12 eV/Å and the next step promises under 0.03 eV, or once they are under 0.35 eV/Å and two steps have gained under 0.03 eV.", "check_against_measurements": {"summary": "This method failed its comparison with measurements on such contacts. Against published electron barriers of 13 contacts on GaN and AlN, it was 1.16 eV off (root mean square), though studies of n-type and p-type layers differ by more than that among themselves. Within one study, the difference between two contacts was 1.00 eV off, which is worse than the 0.42 eV of predicting none. AlGaN₂, BN, most compounds and interface energies are unchecked. That comparison came before the search was made to favour stoichiometric faces, and a rerun of most of its cases was still worse than predicting none. The calculated gaps of GaN and AlN are 3.15 and 5.61 eV, against a measured 3.43 (Liu et al., MRS Proceedings) and 6.02 (Physical Review B 82, 075208, 2010). So these values are this method's, and aren't known to be a real contact's.", "properties": {}}, "known_limit": "Where our DFT code holds a lanthanide's 4f shell in the core, it uses pslibrary's PAW files with an added f projector. That projector was set by agreement with VASP, so a repeat in VASP isn't wholly independent.", "notes": ["with one cell, the barrier is that of the arrangement found, and another search could give a different one", "the 4f electrons of Gd are held in the core, as for a trivalent atom", "every interface is clean and at 0 K; the search lets the outer 3 to 4 Å of each crystal mix, which for a reactive metal can take up most or all of the contact, as that may be only 11 Å thick", "the search is short and can miss the lowest arrangement, and the barriers have no image lowering or band bending", "the k-mesh is shifted to leave out the zone's centre, so states at a band's very edge aren't sampled; a negative barrier means that the Fermi level lies in the band, and its size is rough", "VASP supplied the band edges' small steps from the k-mesh to the true extrema, and the spin–orbit shift", "the learned potential was given Y in place of Gd", "in choosing the cells, any more or less N than a stoichiometric face has was priced at whichever end of the semiconductor's range of chemical potentials favours it least"], "electron_barrier_eV": 0.71, "hole_barrier_eV": 2.44, "hse06_band_gap_eV": 3.15, "interface_energy_J_per_m2": 1.52, "interface_energy_with_no_reservoir_J_per_m2": 2.19, "values_are": "means over the cells", "cells_without_a_result": 0, "barrier_standard_error_eV": 0.27, "barrier_standard_error_is": "from the 0.27 eV by which such a contact's cells usually scatter", "chemical_potentials_against_the_elements_eV": {"Ga": -0.65, "N": -0.65, "Gd": -1.75, "B": -0.29}, "cells": [{"contact_face": "(100)", "contact_strains_percent": [5.8, -6.6], "area_angstrom2": 66.2, "formula": "B79Ga72Gd16N73", "electron_barrier_eV": 0.71, "hole_barrier_eV": 2.44, "interface_energy_J_per_m2": 1.52, "rough_electron_barriers_at_the_semiconductors_upper_and_lower_faces_from_the_field_in_its_middle_eV": [0.61, 0.81], "k_mesh": [4, 4, 1], "largest_force_eV_per_angstrom": 0.113, "relaxation_settled": true, "thickest_mixed_layer_angstrom": 0.2, "contact_atoms": 95, "contact_atoms_over_3.6_angstrom_from_the_semiconductors": 70, "structure_from_the_learned_potential": {"lattice_angstrom": [[3.188, 5.194, 0.0], [-9.565, 5.194, 0.0], [-0.077, 1.701, 39.825]], "species": ["B", "B", "B", "B", "B", "B", "B", "B", "B", "B", "B", "B", "B", "B", "B", "B", "B", "B", "B", "B", "Gd", "Gd", "Gd", "Gd", "B", "B", "B", "N", "B", "N", "N", "N", "N", "Ga", "Ga", "Ga", "Ga", "Ga", "Ga", "Ga", "Ga", "N", "N", "N", "N", "N", "N", "N", "N", "Ga", "Ga", "Ga", "Ga", "Ga", "Ga", "Ga", "Ga", "N", "N", "N", "N", "N", "N", "N", "N", "Ga", "Ga", "Ga", "Ga", "Ga", "N", "Ga", "N", "Ga", "N", "Ga", "N", "Ga", "N", "Ga", "N", "Ga", "N", "Ga", "N", "Ga", "N", "Ga", "N", "Ga", "N", "Ga", "N", "Ga", "N", "Ga", "N", "Ga", "N", "Ga", "N", "Ga", "N", "Ga", "N", "Ga", "N", "Ga", "N", "Ga", "N", "Ga", "N", "Ga", "N", "Ga", "N", "Ga", "N", "Ga", "N", "Ga", "N", "Ga", "N", "Ga", "N", "Ga", "N", "Ga", "N", "Ga", "N", "Ga", "Ga", "Ga", "Ga", "N", "N", "N", "N", "N", "N", "Ga", "N", "Ga", "Ga", "Ga", "N", "Ga", "Ga", "N", "Ga", "N", "N", "Ga", "N", "N", "N", "Ga", "N", "Ga", "Ga", "Ga", "N", "Ga", "Ga", "Ga", "N", "N", "N", "Ga", "N", "B", "B", "B", "Gd", "Gd", "Gd", "Gd", "B", "B", "B", "B", "B", "B", "B", "B", "B", "B", "B", "B", "B", "B", "B", "B", "B", "B", "B", "B", "B", "B", "B", "B", "Gd", "Gd", "Gd", "Gd", "B", "B", "B", "B", "B", "B", "B", "B", "B", "B", "B", "B", "B", "B", "B", "B", "B", "B", "B", "B", "B", "B", "B", "B", "Gd", "Gd", "Gd", "Gd", "B", "B", "B", "B"], "cartesian_positions_angstrom": [[-6.107, 3.879, -16.047], [-3.789, 7.566, -16.015], [-6.27, 5.456, -15.967], [-0.56, 4.401, -16.02], [-2.062, 5.231, -15.973], [-1.3, 1.343, -15.964], [1.002, 5.012, -15.965], [-1.517, 2.927, -15.972], [0.233, 0.532, -15.919], [-2.264, 6.804, -15.936], [-5.322, 6.923, -15.918], [2.521, 4.21, -15.888], [-3.006, 3.75, -15.921], [-7.745, 6.307, -15.868], [-4.572, 3.098, -15.908], [-6.788, 7.793, -15.845], [-2.694, 7.982, -14.718], [-1.744, 4.094, -14.709], [2.16, 5.455, -14.666], [-6.441, 6.481, -14.574], [0.673, 2.825, -14.331], [-5.073, 9.427, -14.031], [-3.887, 5.609, -13.937], [-0.32, 6.421, -13.835], [-2.957, 8.107, -13.12], [-1.705, 4.216, -13.043], [2.017, 5.006, -12.986], [-7.121, 8.827, -12.9], [-6.391, 5.972, -12.684], [-1.7, 5.366, -12.235], [-7.71, 5.822, -12.098], [1.399, 5.803, -11.978], [-5.104, 5.867, -11.973], [-1.31, 2.485, -11.872], [-4.563, 3.044, -11.876], [-4.361, 7.66, -11.77], [1.368, 2.553, -11.702], [-1.616, 5.126, -10.246], [-7.947, 5.179, -10.201], [1.54, 5.172, -10.136], [-4.847, 5.241, -10.08], [-4.754, 8.414, -10.095], [-1.577, 3.18, -10.06], [-4.75, 3.293, -10.021], [1.584, 3.226, -9.961], [-3.182, 5.842, -9.287], [0.004, 0.6, -9.274], [-0.066, 5.812, -9.248], [-6.416, 5.837, -9.173], [-3.164, 2.563, -9.164], [-6.362, 7.786, -9.146], [-3.147, 7.785, -9.132], [-0.019, 2.557, -9.1], [-3.184, 5.183, -7.382], [-6.374, 10.378, -7.375], [-0.021, 5.181, -7.374], [-6.39, 5.192, -7.33], [-3.184, 3.23, -7.349], [-6.36, 8.428, -7.336], [-3.182, 8.429, -7.334], [-0.007, 3.228, -7.308], [1.586, 5.825, -6.472], [-4.774, 5.827, -6.457], [-1.604, 5.833, -6.457], [-7.982, 5.835, -6.441], [-1.584, 7.787, -6.418], [-7.965, 7.792, -6.415], [-4.776, 7.782, -6.414], [-1.601, 2.587, -6.41], [-1.595, 5.196, -4.597], [-1.597, 3.24, -4.593], [1.594, 5.196, -4.602], [1.597, 3.242, -4.594], [-4.779, 5.195, -4.595], [-4.782, 3.24, -4.598], [-7.974, 5.195, -4.59], [-4.781, 8.433, -4.596], [-3.188, 2.599, -3.682], [0.0, 5.836, -3.682], [0.0, 2.599, -3.682], [0.0, 0.642, -3.682], [-3.188, 7.792, -3.682], [-3.188, 5.836, -3.682], [-6.377, 7.792, -3.682], [-6.377, 5.836, -3.682], [0.0, 5.196, -1.841], [0.0, 3.239, -1.841], [0.0, 0.002, -1.841], [-6.377, 8.433, -1.841], [-3.188, 5.196, -1.841], [-3.188, 3.239, -1.841], [-6.377, 5.196, -1.841], [-3.188, 8.433, -1.841], [-1.594, 2.599, -0.92], [1.594, 5.836, -0.92], [1.594, 2.599, -0.92], [-7.971, 5.836, -0.92], [-4.783, 2.599, -0.92], [-1.594, 5.836, -0.92], [-4.783, 7.792, -0.92], [-4.783, 5.836, -0.92], [1.594, 5.196, 0.92], [1.594, 3.239, 0.92], [-7.971, 5.196, 0.92], [-4.783, 8.433, 0.92], [-1.594, 5.196, 0.92], [-1.594, 3.239, 0.92], [-4.783, 5.196, 0.92], [-4.783, 3.239, 0.92], [0.0, 2.599, 1.841], [0.0, 0.642, 1.841], [-6.377, 7.792, 1.841], [-6.377, 5.836, 1.841], [-3.188, 2.599, 1.841], [0.0, 5.836, 1.841], [-3.188, 7.792, 1.841], [-3.188, 5.836, 1.841], [0.0, 0.002, 3.682], [-6.377, 8.433, 3.682], [-6.377, 5.196, 3.682], [-3.188, 8.433, 3.682], [0.0, 5.196, 3.682], [0.0, 3.239, 3.682], [-3.188, 5.196, 3.682], [-3.188, 3.239, 3.682], [1.587, 2.608, 4.587], [-7.972, 5.847, 4.572], [-4.78, 7.787, 4.581], [-4.775, 5.833, 4.593], [-1.596, 2.603, 4.608], [1.586, 5.841, 4.609], [-4.778, 2.597, 4.603], [-1.588, 5.833, 4.613], [-7.976, 5.193, 6.379], [-4.752, 5.184, 6.414], [-1.57, 5.191, 6.444], [1.573, 5.214, 6.443], [1.568, 3.258, 6.434], [-4.779, 8.43, 6.428], [-4.774, 3.23, 6.472], [-1.612, 3.236, 6.478], [-6.374, 5.839, 7.256], [0.01, 0.672, 7.294], [-6.396, 7.791, 7.288], [-3.156, 5.819, 7.357], [-3.194, 7.77, 7.346], [-0.009, 2.626, 7.383], [-3.196, 2.586, 7.417], [-0.008, 5.824, 7.444], [-6.357, 5.168, 9.039], [-6.355, 10.398, 9.078], [-6.424, 8.453, 9.121], [-3.12, 5.171, 9.182], [-3.242, 8.424, 9.223], [-0.025, 3.245, 9.277], [0.01, 5.199, 9.316], [-3.214, 3.225, 9.317], [-4.767, 5.812, 9.878], [-7.909, 5.835, 9.969], [-4.894, 7.731, 10.003], [1.684, 5.84, 10.072], [-7.966, 7.809, 10.126], [-1.674, 7.824, 10.195], [-1.605, 2.601, 10.222], [-1.599, 5.848, 10.274], [-7.736, 4.963, 11.654], [-4.755, 5.607, 11.768], [2.208, 5.252, 11.833], [-5.352, 7.588, 11.959], [1.763, 3.293, 11.968], [-1.607, 2.937, 12.166], [-2.163, 5.856, 12.164], [-2.071, 8.032, 12.166], [-6.536, 8.12, 12.627], [-5.886, 4.148, 12.693], [-1.306, 1.766, 12.941], [0.12, 3.918, 13.596], [-3.526, 3.113, 13.726], [-3.998, 7.432, 13.831], [-8.322, 5.704, 14.22], [-1.742, 5.725, 14.32], [-6.583, 8.337, 14.404], [-5.867, 4.443, 14.399], [-1.094, 1.797, 14.563], [-3.051, 5.457, 15.578], [-2.058, 6.906, 15.609], [-7.853, 8.018, 15.676], [-4.605, 4.81, 15.633], [-1.595, 4.578, 15.635], [-6.923, 9.497, 15.709], [-0.596, 6.013, 15.667], [-6.127, 5.588, 15.678], [-6.353, 7.176, 15.69], [-5.479, 3.303, 15.673], [-1.405, 2.994, 15.76], [-5.406, 8.658, 15.76], [-0.757, 0.695, 15.812], [0.144, 2.214, 15.795], [-2.261, 1.466, 15.794], [-7.022, 4.069, 15.782], [-1.874, 5.738, 16.859], [-1.075, 1.862, 17.012], [-6.66, 8.317, 16.936], [-5.784, 4.443, 16.918], [-3.663, 2.834, 17.737], [0.302, 4.163, 17.734], [-8.45, 5.454, 17.832], [-4.48, 6.746, 17.721], [-1.871, 5.731, 18.506], [-1.062, 1.857, 18.618], [-6.665, 8.332, 18.57], [-5.829, 4.46, 18.541], [-2.152, 6.906, 19.733], [-1.369, 3.01, 19.832], [-6.935, 9.502, 19.804], [-6.147, 5.601, 19.785], [-3.071, 5.412, 19.748], [-2.27, 1.499, 19.822], [-7.855, 8.003, 19.813], [-7.041, 4.088, 19.773], [-0.635, 6.061, 19.769], [0.163, 2.179, 19.829], [-5.413, 8.653, 19.802], [-4.613, 4.775, 19.767], [-1.573, 4.591, 19.774], [-0.76, 0.696, 19.827], [-6.356, 7.184, 19.816], [-5.528, 3.292, 19.748], [-1.891, 5.761, 20.986], [-1.06, 1.845, 21.055], [-6.655, 8.352, 21.053], [-5.822, 4.419, 20.99], [-3.676, 2.856, 21.843], [0.294, 4.174, 21.814], [-8.447, 5.43, 21.865], [-4.5, 6.736, 21.861], [-1.904, 5.766, 22.618], [-1.038, 1.846, 22.672], [-6.655, 8.358, 22.691], [-5.831, 4.41, 22.612]]}, "structure_relaxed_in_r2scan": {"lattice_angstrom": [[3.188, 5.194, 0.0], [-9.565, 5.194, 0.0], [0.005, 1.802, 39.911]], "species": ["B", "B", "B", "B", "B", "B", "B", "B", "B", "B", "B", "B", "B", "B", "B", "B", "B", "B", "B", "B", "Gd", "Gd", "Gd", "Gd", "B", "B", "B", "N", "B", "N", "N", "N", "N", "Ga", "Ga", "Ga", "Ga", "Ga", "Ga", "Ga", "Ga", "N", "N", "N", "N", "N", "N", "N", "N", "Ga", "Ga", "Ga", "Ga", "Ga", "Ga", "Ga", "Ga", "N", "N", "N", "N", "N", "N", "N", "N", "Ga", "Ga", "Ga", "Ga", "Ga", "N", "Ga", "N", "Ga", "N", "Ga", "N", "Ga", "N", "Ga", "N", "Ga", "N", "Ga", "N", "Ga", "N", "Ga", "N", "Ga", "N", "Ga", "N", "Ga", "N", "Ga", "N", "Ga", "N", "Ga", "N", "Ga", "N", "Ga", "N", "Ga", "N", "Ga", "N", "Ga", "N", "Ga", "N", "Ga", "N", "Ga", "N", "Ga", "N", "Ga", "N", "Ga", "N", "Ga", "N", "Ga", "N", "Ga", "N", "Ga", "N", "Ga", "N", "Ga", "Ga", "Ga", "Ga", "N", "N", "N", "N", "N", "N", "Ga", "N", "Ga", "Ga", "Ga", "N", "Ga", "Ga", "N", "Ga", "N", "N", "Ga", "N", "N", "N", "Ga", "N", "Ga", "Ga", "Ga", "N", "Ga", "Ga", "Ga", "N", "N", "N", "Ga", "N", "B", "B", "B", "Gd", "Gd", "Gd", "Gd", "B", "B", "B", "B", "B", "B", "B", "B", "B", "B", "B", "B", "B", "B", "B", "B", "B", "B", "B", "B", "B", "B", "B", "B", "Gd", "Gd", "Gd", "Gd", "B", "B", "B", "B", "B", "B", "B", "B", "B", "B", "B", "B", "B", "B", "B", "B", "B", "B", "B", "B", "B", "B", "B", "B", "Gd", "Gd", "Gd", "Gd", "B", "B", "B", "B"], "cartesian_positions_angstrom": [[-6.124, 3.919, -16.037], [-3.831, 7.616, -16.01], [-6.285, 5.49, -15.971], [-0.605, 4.427, -16.008], [-2.114, 5.256, -16.012], [-1.351, 1.359, -15.939], [0.954, 5.039, -15.954], [-1.556, 2.937, -15.973], [0.192, 0.551, -15.945], [-2.31, 6.828, -15.984], [-5.368, 6.972, -15.899], [2.484, 4.224, -15.911], [-3.054, 3.781, -15.962], [-7.78, 6.325, -15.883], [-4.613, 3.144, -15.936], [-6.846, 7.816, -15.854], [-2.693, 8.009, -14.724], [-1.813, 4.126, -14.723], [2.142, 5.439, -14.668], [-6.485, 6.494, -14.569], [0.583, 2.816, -14.284], [-5.091, 9.419, -14.089], [-3.898, 5.635, -13.943], [-0.317, 6.473, -13.886], [-2.99, 8.085, -13.13], [-1.777, 4.191, -13.038], [2.031, 5.021, -12.974], [-7.135, 8.838, -12.853], [-6.414, 5.986, -12.674], [-1.723, 5.358, -12.234], [-7.728, 5.836, -12.076], [1.438, 5.843, -11.957], [-5.14, 5.886, -11.937], [-1.25, 2.51, -11.851], [-4.594, 3.092, -11.906], [-4.43, 7.692, -11.796], [1.373, 2.562, -11.675], [-1.613, 5.146, -10.274], [-7.947, 5.201, -10.206], [1.548, 5.194, -10.145], [-4.851, 5.268, -10.084], [-4.751, 8.437, -10.083], [-1.569, 3.201, -10.042], [-4.751, 3.32, -10.027], [1.588, 3.254, -9.922], [-3.181, 5.858, -9.278], [0.006, 0.619, -9.251], [-0.064, 5.829, -9.243], [-6.417, 5.857, -9.154], [-3.168, 2.582, -9.18], [-6.357, 7.804, -9.142], [-3.144, 7.804, -9.152], [-0.014, 2.577, -9.091], [-3.182, 5.197, -7.4], [-6.373, 10.39, -7.381], [-0.022, 5.196, -7.389], [-6.39, 5.202, -7.336], [-3.184, 3.243, -7.345], [-6.356, 8.44, -7.316], [-3.183, 8.438, -7.329], [-0.008, 3.243, -7.286], [1.584, 5.834, -6.466], [-4.772, 5.833, -6.452], [-1.604, 5.841, -6.453], [-7.983, 5.844, -6.432], [-1.585, 7.796, -6.427], [-7.963, 7.8, -6.415], [-4.772, 7.788, -6.416], [-1.605, 2.597, -6.413], [-1.596, 5.199, -4.608], [-1.598, 3.243, -4.583], [1.593, 5.2, -4.612], [1.597, 3.246, -4.584], [-4.778, 5.196, -4.604], [-4.782, 3.241, -4.592], [-7.974, 5.196, -4.597], [-4.779, 8.435, -4.586], [-3.188, 2.599, -3.682], [0.0, 5.836, -3.682], [0.0, 2.599, -3.682], [0.0, 0.642, -3.682], [-3.188, 7.792, -3.682], [-3.188, 5.836, -3.682], [-6.377, 7.792, -3.682], [-6.377, 5.836, -3.682], [0.0, 5.196, -1.841], [0.0, 3.239, -1.841], [0.0, 0.002, -1.841], [-6.377, 8.433, -1.841], [-3.188, 5.196, -1.841], [-3.188, 3.239, -1.841], [-6.377, 5.196, -1.841], [-3.188, 8.433, -1.841], [-1.594, 2.599, -0.92], [1.594, 5.836, -0.92], [1.594, 2.599, -0.92], [-7.971, 5.836, -0.92], [-4.783, 2.599, -0.92], [-1.594, 5.836, -0.92], [-4.783, 7.792, -0.92], [-4.783, 5.836, -0.92], [1.594, 5.196, 0.92], [1.594, 3.239, 0.92], [-7.971, 5.196, 0.92], [-4.783, 8.433, 0.92], [-1.594, 5.196, 0.92], [-1.594, 3.239, 0.92], [-4.783, 5.196, 0.92], [-4.783, 3.239, 0.92], [0.0, 2.599, 1.841], [0.0, 0.642, 1.841], [-6.377, 7.792, 1.841], [-6.377, 5.836, 1.841], [-3.188, 2.599, 1.841], [0.0, 5.836, 1.841], [-3.188, 7.792, 1.841], [-3.188, 5.836, 1.841], [0.0, 0.002, 3.682], [-6.377, 8.433, 3.682], [-6.377, 5.196, 3.682], [-3.188, 8.433, 3.682], [0.0, 5.196, 3.682], [0.0, 3.239, 3.682], [-3.188, 5.196, 3.682], [-3.188, 3.239, 3.682], [1.585, 2.606, 4.592], [-7.972, 5.846, 4.568], [-4.781, 7.785, 4.586], [-4.775, 5.832, 4.59], [-1.596, 2.603, 4.616], [1.587, 5.84, 4.605], [-4.777, 2.594, 4.607], [-1.588, 5.831, 4.61], [-7.977, 5.19, 6.382], [-4.751, 5.184, 6.421], [-1.569, 5.19, 6.452], [1.57, 5.212, 6.448], [1.562, 3.256, 6.428], [-4.782, 8.426, 6.425], [-4.769, 3.229, 6.463], [-1.608, 3.233, 6.475], [-6.376, 5.836, 7.25], [0.01, 0.666, 7.289], [-6.405, 7.786, 7.29], [-3.156, 5.822, 7.354], [-3.188, 7.771, 7.345], [-0.008, 2.622, 7.399], [-3.191, 2.587, 7.43], [-0.007, 5.824, 7.441], [-6.369, 5.166, 9.049], [-6.371, 10.39, 9.084], [-6.444, 8.437, 9.11], [-3.112, 5.183, 9.203], [-3.236, 8.424, 9.197], [-0.013, 3.242, 9.272], [0.011, 5.202, 9.335], [-3.201, 3.236, 9.299], [-4.777, 5.812, 9.878], [-7.928, 5.791, 9.982], [-4.889, 7.73, 9.958], [1.68, 5.849, 10.069], [-7.971, 7.78, 10.16], [-1.662, 7.859, 10.207], [-1.597, 2.614, 10.241], [-1.596, 5.879, 10.269], [-7.811, 4.836, 11.674], [-4.769, 5.69, 11.786], [2.215, 5.29, 11.855], [-5.304, 7.757, 11.909], [1.754, 3.297, 11.974], [-1.56, 3.008, 12.141], [-2.205, 5.966, 12.191], [-2.058, 8.119, 12.138], [-6.509, 8.256, 12.616], [-5.889, 4.215, 12.715], [-1.354, 1.817, 12.94], [0.092, 4.012, 13.583], [-3.494, 3.211, 13.789], [-4.042, 7.484, 13.888], [-8.316, 5.795, 14.194], [-1.783, 5.816, 14.371], [-6.559, 8.446, 14.413], [-5.863, 4.493, 14.436], [-1.108, 1.884, 14.571], [-3.065, 5.527, 15.667], [-2.091, 6.99, 15.66], [-7.858, 8.104, 15.713], [-4.611, 4.894, 15.684], [-1.573, 4.665, 15.664], [-6.938, 9.586, 15.72], [-0.61, 6.129, 15.694], [-6.12, 5.687, 15.666], [-6.336, 7.269, 15.696], [-5.498, 3.38, 15.727], [-1.395, 3.088, 15.766], [-5.409, 8.768, 15.771], [-0.761, 0.78, 15.826], [0.142, 2.305, 15.813], [-2.272, 1.578, 15.827], [-7.034, 4.178, 15.817], [-1.851, 5.827, 16.905], [-1.061, 1.967, 17.046], [-6.643, 8.403, 16.967], [-5.783, 4.566, 16.96], [-3.401, 3.32, 17.676], [0.594, 4.549, 17.653], [-8.204, 5.862, 17.763], [-4.266, 7.103, 17.682], [-1.817, 5.85, 18.559], [-1.022, 1.986, 18.665], [-6.622, 8.452, 18.62], [-5.79, 4.599, 18.595], [-2.118, 7.029, 19.781], [-1.328, 3.14, 19.88], [-6.9, 9.631, 19.853], [-6.099, 5.734, 19.845], [-3.027, 5.536, 19.805], [-2.237, 1.645, 19.873], [-7.814, 8.135, 19.884], [-7.007, 4.233, 19.828], [-0.602, 6.208, 19.808], [0.19, 2.322, 19.884], [-5.384, 8.806, 19.837], [-4.584, 4.908, 19.824], [-1.514, 4.715, 19.82], [-0.718, 0.822, 19.875], [-6.294, 7.313, 19.882], [-5.496, 3.414, 19.798], [-1.824, 5.885, 21.033], [-1.026, 1.98, 21.11], [-6.592, 8.489, 21.11], [-5.782, 4.552, 21.049], [-3.389, 3.259, 22.048], [0.548, 4.56, 21.96], [-8.206, 5.891, 21.996], [-4.174, 7.191, 21.972], [-1.828, 5.88, 22.676], [-1.0, 1.984, 22.74], [-6.584, 8.49, 22.769], [-5.796, 4.562, 22.682]]}}], "notes_on_the_results": {"notes": ["the search could add or remove atoms at the chemical potentials given, as if from a reservoir, and the interface energy includes what that gained; had the two crystals been their only source, with pure elements left over, the same cells would give 2.19 J/m², or less if those elements reacted in turn"]}, "run_times": ["structure search with the learned potential PET-MAD (240 atoms): 1,829 s on 16 vCPUs (AMD EPYC).", "r²SCAN relaxation in our DFT code (240 atoms): 3,983 s on 16 vCPUs (AMD EPYC).", "r²SCAN single point in our DFT code (240 atoms): 1,542 s on 16 vCPUs (AMD EPYC)."]}